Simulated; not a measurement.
{"formula": "Mn3Si", "space_group": "Fm-3m", "property": "magnetic moments under pressure", "method": {"name": "r²SCAN, from cells of slightly less and more volume with the shape and atoms relaxed, at 0 K", "program": "dft", "known_error": "In our tests of r²SCAN on three strongly magnetic metals, the net moment's fall with pressure was within 12% of the measured one in two of them, but three times too small in YFe₂, and in 29 crystals whose d ln m/d ln V was 1 or more, another meta-GGA found no magnetic order in half, and typically differed by a factor of two in the rest."}, "notes": ["r²SCAN can give V, Cr or Mn moments that are too large, or that the real metal lacks, and may then make it far too soft. In one test, on ten metals in which a third or more of the atoms were of those elements and had at least 1 μB, three bulk moduli were 24 to 43% below the measured ones, and the rest within 18%.", "The remaining notes are on the crystal's structure and ground state.", "A real form can lie above another if it is made at high pressure or temperature. DFT can also misrank two forms, as r²SCAN puts rutile above anatase, and hcp Co above bcc.", "r²SCAN can give a metal moments that are too large, or that the real one lacks, and can choose the wrong order.", "r²SCAN's large moments on Mn made several metals' volumes over 5% too large in our tests."], "caution": "The crystal's structure or ground state is in some doubt; see the notes after the results.", "structure": {"cell": {"a": 5.645}, "sites": [["Mn", "4a", 0, 0, 0], ["Mn", "8c", 0.25, 0.25, 0.25], ["Si", "4b", 0.5, 0.5, 0.5]], "relaxed_in": "r²SCAN", "starting_structure": "a measured one from the Crystallography Open Database"}, "values": {"log_moment_slope_with_log_volume": 1.64, "hydrostatic_bulk_modulus_GPa": 197}, "ground_state": {"method": "r²SCAN", "program": "dft", "energy_above_hull_meV_per_atom": 80, "magnetic_order": "ferrimagnetic"}, "notes_on_the_results": {"notes": ["With 2% less and more volume (steps of 0.02 in ln V), and the shape and atoms relaxed, in the same magnetic order, the pressure changes by +4.14 and −3.74 GPa, which is a bulk modulus of 197 GPa.", "The integral of the spin density's size, which is 1.42 μB per atom, changes by −3.31% when squeezed and by +3.25% when stretched, so d ln m/d ln V is 1.64. The net moment doesn't change.", "The remaining notes are on the crystal's structure and ground state.", "The crystal lies 80 meV per atom above another structure of this formula, one from our own calculations in space group I4/mmm."]}, "run_times": {"this_property": ["r²SCAN relaxation in a fixed cell, 3 runs (4 atoms, 17×17×17 k-mesh, spin-polarised, 1 step): 7 to 9 s each on 16 vCPUs (AMD EPYC), summing to 23 s."]}}